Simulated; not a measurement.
{"formula": "LaCuTe2", "space_group": "P-42_1m", "property": "refractive index and optical absorption", "method": {"name": "r²SCAN+rVV10 by independent particles, moved to HSE06's gap, without excitons, local fields, phonons or spin–orbit coupling", "program": "dft", "known_error": "In our tests on 54 crystals with direct gaps over 1.2 eV, it missed the refractive index measured below the gap by 3% on average, while Abbe numbers were about a quarter too high, and absorption near the edge was often only half the measured."}, "notes": ["If p, d or f levels of Te form a band edge, spin–orbit coupling mixes them, which can brighten a weak or forbidden transition, though not one that parity forbids. r²SCAN+rVV10 misplaces the f levels of La, so the transitions from or to them are unreliable.", "The onsets share the error of HSE06's gap. In our tests on 80 compounds of Cu or Ag, HSE06 missed the measured gap by 0.35 eV on average, and was usually too narrow.", "The remaining notes are on the crystal's structure and ground state.", "r²SCAN+rVV10 puts Cu's and Ag's filled d levels too high, so such a compound's gap is typically 0.6 to 1.1 eV too narrow, and can close."], "caution": "Some of these results are doubtful; see the notes after them.", "structure": {"cell": {"a": 7.096, "c": 5.071}, "sites": [["Cu", "2a", 0, 0, 0], ["La", "2c", 0, 0.5, 0.2974], ["Te", "4e", 0.197, 0.697, 0.7968]], "relaxed_in": "r²SCAN+rVV10", "starting_structure": "a guess, made by putting other elements into a structure that a learned potential had relaxed, and scaling its cell"}, "values": {"refractive_index_at_long_wavelengths": 2.96, "electronic_permittivity": 8.74, "refractive_index_at_589_nm": 3.69, "refractive_index_at_589_nm_by_polarisation": {"across c": 3.8, "along c": 3.47}, "birefringence_at_long_wavelengths": 0.194, "birefringence_at_589_nm": 0.323, "abbe_number": null, "onset_of_direct_absorption_at_1_per_μm_eV": 2.0, "onset_above_band_gap_eV": 0.24, "onset_of_direct_absorption_at_10_per_μm_eV": 2.42, "direct_absorption_at_589_nm_per_μm": 2.1, "efficiency_of_an_ideal_solar_cell_0.5_μm_thick_by_direct_absorption_percent": 19.9}, "ground_state": {"method": "r²SCAN+rVV10", "program": "dft", "energy_above_hull_meV_per_atom": 231, "magnetic_order": "none"}, "notes_on_the_results": {"notes": ["Every transition is moved up by 0.55 eV, which makes the least direct gap 1.76 eV, as in HSE06. That is also its band gap.", "The transition across r²SCAN+rVV10's least direct gap, at Γ, is forbidden or nearly so: its Kane energy 2|p|²/m is under 0.01 eV. The first transition at that point whose mean Kane energy is 1 eV or more lies 0.23 eV higher.", "The polarisations' onsets lie close together: their spread, from where one reaches 1 per μm to where all do, is 0.04 eV.", "Up to 9 eV, the mean ε₂, smoothed by 0.1 eV, has peaks of 12 at 3.1 eV and 9.9 at 5.1 eV.", "Light of 589 nm lies above the direct gap, so the index there is the real part of a complex one, which we haven't tested and which can change fast with the wavelength. The mean index rises by 0.7949 from 656 to 486 nm, for an Abbe number of 3.4, which doesn't count, since the crystal absorbs at or near those wavelengths.", "Sunlight (AM1.5G) offers 20.7 mA/cm² above the band gap of 1.76 eV, of which a film 500 nm thick on a mirror, with no reflection at its front, absorbs 14.8. With only the radiative loss of a perfect absorber with that gap, a film's efficiency would be 19.9%.", "Spin–orbit coupling, which is left out, narrows the least direct gap by 0.19 eV, and may move the onsets by as much. The absorption at 589 nm could then be much stronger.", "The remaining notes are on the crystal's structure and ground state.", "The crystal's relaxation moved far from the starting structure.", "Another structure of this formula, one built by analogy with a form of LaCuSe₂, in space group P2_1/c, lies 185 meV per atom below the crystal."]}, "run_times": {"this_property": ["HSE06 single point with band energies (8 atoms, 54 k-points, bands at 6 k-points): 33 s on 16 vCPUs (AMD EPYC).", "r²SCAN+rVV10 single point with independent-particle optics (8 atoms, 72 k-points, 36-point k-mesh for the optics, 131 bands, k·p interpolation between the k-points): 80 s on 4 vCPUs (AMD EPYC).", "r²SCAN+rVV10 single point with independent-particle optics (8 atoms, 72 k-points, 1 k-point for the optics, 38 empty bands): 32 s on 4 vCPUs (AMD EPYC).", "Together these used 16 vCPU-minutes."]}}